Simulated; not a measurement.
{"formula": "PrPd2O4", "space_group": "I4_1/a", "property": "Bader charges", "method": {"name": "r²SCAN, with Bader's analysis of the density", "program": "our DFT code", "known_error": "In our tests on ten compounds of lanthanides with 4f in the core, our DFT code's charge on the lanthanide was 0.03 to 0.08 e higher than VASP's, and no other element's differed by more."}, "notes": ["A Bader charge is not an oxidation state: in a salt it's usually smaller, and in an alloy it also counts how the atoms share the space.", "Our own script averages the atoms' charges, and gives any maximum of the density on a bond between two like atoms of a non-metal or metalloid to those atoms.", "Electrons between the atoms, as in an electride, count as an atom's unless the density has a maximum there.", "The remaining notes are on the crystal's structure and ground state.", "Pr is calculated as trivalent, with its 4f electrons held in the core, so their moment and levels are left out. Its PAW file is pslibrary's, regenerated with an added f projector that was set by agreement with VASP.", "Without a U, r²SCAN can turn an insulating oxide or halide with moments into a metal.", "r²SCAN can give a metal moments that are too large, or that the real one lacks, and can choose the wrong order."], "caution": "The crystal's structure or ground state is in some doubt; see the notes after the results.", "values": {"mean_charges_e": {"Pr": 2.26, "Pd": 1.02, "O": -1.08}, "mean_basin_volumes_Å3": {"Pr": 16.1, "Pd": 13.9, "O": 11.3}}, "structure": {"origin_choice": 2, "cell": {"a": 5.904, "c": 10.231}, "sites": [["Pr", "4a", 0, 0.25, 0.125], ["Pd", "8d", 0, 0, 0.5], ["O", "16f", 0.1487, 0.0466, 0.3248]], "relaxed_in": "r²SCAN", "starting_structure": "a calculated one from the Materials Project"}, "ground_state": {"method": "r²SCAN", "program": "our DFT code", "energy_above_hull_meV_per_atom": 0, "magnetic_order_without_4f_moments": "ferromagnetic", "kind_of_order_is_decided_in_this_method": false}, "notes_on_the_results": {"notes": ["The remaining notes are on the crystal's structure and ground state.", "The magnetic order is undecided, since the runs disagree on how the lowest states rank."]}, "run_times": {"this_property": ["Our DFT code, r²SCAN single point with Bader charges (14 atoms, 576 k-points, spin-polarised): 27 s on 16 vCPUs (AMD EPYC)."]}}